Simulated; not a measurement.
{"formula": "RuGa3", "space_group": "P4_2/mnm", "property": "electronic permittivity and Born charges", "method": {"name": "HSE06 perturbation theory, with the ions held, on the structure from r²SCAN", "program": "dft", "known_error": "In our tests of HSE06 on 19 crystals without moments, the electronic permittivity was typically 2% from the measured one, and at worst 35% too low."}, "notes": ["The indices and the reflectance, at normal incidence, hold well below the gap and above the vibrations, and the polarisability is by Clausius and Mossotti's relation. A single permittivity is a mean over directions, and the single index and the reflectance follow from the mean electronic permittivity. The principal indices are listed lowest first, and the birefringence is their spread.", "Tensors have x along a and y in the plane of a and b, and a Born tensor is that of the atom at its site's listed position, with a row for each direction of the field. An element's sites are numbered in the structure's order.", "The structure's stability wasn't tested in HSE06.", "The remaining notes are on the crystal's structure and ground state.", "In an intermetallic compound, boride, carbide or silicide of a transition metal, the gap in r²SCAN can be too wide as well as too narrow."], "caution": "Some of these results are doubtful; see the notes after them.", "values": {"electronic_permittivity": 16.4, "refractive_index": 4.05, "principal_refractive_indices": [4.009, 4.068, 4.068], "birefringence": 0.059, "reflectance_below_the_gap": 0.365, "electronic_polarisability_Å3_per_formula_unit": 14.0, "electronic_permittivity_tensor": [[16.6, 0, 0], [0, 16.6, 0], [0, 0, 16.1]], "born_charges_e": [{"site": "Ru", "mean": -7.52, "tensor": [[-7.63, -1.27, 0], [-1.27, -7.63, 0], [0, 0, -7.29]]}, {"site": "Ga1", "mean": 2.79, "tensor": [[2.1, -0.87, 0], [-0.61, 3.62, 0], [0, 0, 2.63]]}, {"site": "Ga2", "mean": 2.37, "tensor": [[2.39, -0.03, 0.86], [-0.03, 2.39, 0.86], [0.77, 0.77, 2.33]]}]}, "structure": {"cell": {"a": 6.461, "c": 6.727}, "sites": [["Ru", "4f", 0.1598, 0.1598, 0], ["Ga", "4c", 0, 0.5, 0], ["Ga", "8j", 0.3455, 0.3455, 0.2655]], "relaxed_in": "r²SCAN", "starting_structure": "a measured one from the Crystallography Open Database"}, "ground_state": {"method": "r²SCAN", "program": "dft", "energy_above_hull_meV_per_atom": 0, "magnetic_order": "none"}, "notes_on_the_results": {"notes": ["Where the gap without exact exchange is narrow or closed, as it is here, HSE06's electronic permittivity can be far off."]}, "run_times": {"this_property": ["HSE06 single point (16 atoms, 36 k-points): 26 s on 16 vCPUs (AMD EPYC).", "HSE06 DFPT permittivity and Born charges with their ground state (16 atoms, 36 k-points, 10×10×10 k-mesh for the field's response in a reduced basis, 2×2×2 k-mesh for the exact exchange in that response): 33 min on 32 vCPUs (AMD EPYC).", "Together these used 18 vCPU-hours."]}}